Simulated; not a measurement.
{"formula": "CeOs2Si2", "space_group": "I4/mmm", "property": "optical response and colour of a metal", "method": {"name": "r²SCAN", "program": "dft", "known_error": "In our tests on 21 metals, its reflectance near 633 nm missed the measured one by 4 percentage points in the median, but by 19 to 28 in copper, TiN and AuAl₂, and in an earlier test by 38 in VN."}, "notes": ["The spectrum is that of independent particles, without local fields or spin–orbit coupling. The free electrons' damping isn't calculated, but taken as 0.1 eV. The transitions between bands are smeared by 0.1 eV, and their lifetimes, which would smooth peaks and dips, are left out.", "A reflectance is a flat surface's at normal incidence, and the colour is that of its mirror reflection in daylight. They and ε are means over polarisations. The film is free-standing and has that mean ε, and the sunlight is AM1.5G. The sphere is far smaller than the wavelength, and a value for a range is a mean over photon energy.", "These are the figures of the magnetic order that is given, and can change much with that order. The plasma energy and colour can be far off if the moments are false. Correlation, which makes the electrons of a narrow f band heavier, is left out, so the real plasma energies are probably lower. r²SCAN misplaces the f levels of Ce, so the transitions from or to them are unreliable.", "The lowest plasmon is taken as the first energy at which ε₁ rises through zero with an ε₂ under 2, or under 5 if that zero is sharp. The strongest peak of energy loss can lie far higher. Over 8 eV ε₁ often grazes zero, so the plasmon can be many eV wide, and another zero could have counted. Its energy hasn't been tested against measurement.", "The remaining notes are on the crystal's structure and ground state.", "r²SCAN leaves the 4f electron of trivalent Ce at the Fermi level, which can make an insulator a metal. A partly filled 4f shell has several states in r²SCAN, and a calculation can end in one that is up to 0.1 eV per atom above the lowest.", "r²SCAN can give a metal moments that are too large, or that the real one lacks, and can choose the wrong order."], "values": {"unscreened_plasma_energy_of_free_electrons_eV": 3.3, "least_unscreened_plasma_energy_over_polarisations_eV": 2.91, "polarisation_of_plasmon_and_onset": "along c", "lowest_plasmon_eV": 17.48, "interband_onset_eV": null, "reflectance_percent": {"450 nm": 43, "550 nm": 43, "633 nm": 47, "650 nm": 48}, "permittivity_at_633_nm": {"ε1": 2.0, "ε2": 15}, "interband_ε2": {"0.5 eV": 44, "0.75 eV": 33, "1 eV": 43, "1.25 eV": 28, "1.5 eV": 19, "2 eV": 15, "3 eV": 12, "5 eV": 9.5}, "colour_CIELAB": {"L*": 73, "a*": 1, "b*": 1, "C*": 2}, "sunlight_absorbed_by_an_opaque_piece_percent": 48, "daylight_through_a_10_nm_film_percent": 32, "width_of_hyperbolic_range_eV": 0.0, "absorption_of_a_small_sphere_in_water_um2_per_um3": {"400 to 700 nm": 16, "700 to 1350 nm": 6.1}, "mean_interband_ε2_from_800_to_2500_nm": 33}, "structure": {"cell": {"a": 4.204, "c": 9.755}, "sites": [["Ce", "2a", 0, 0, 0], ["Os", "4d", 0, 0.5, 0.25], ["Si", "4e", 0, 0, 0.367]], "relaxed_in": "r²SCAN", "starting_structure": "a calculated one from the Materials Project"}, "ground_state": {"method": "r²SCAN", "program": "dft", "energy_above_hull_meV_per_atom": 0, "magnetic_order": "ferromagnetic"}, "notes_on_the_results": {"notes": ["The free electrons' plasma energy is 3.30 eV (2.9 across c and 4.0 along c). The plasmon is given for light polarised along c, where the crystal conducts best. That polarisation's ε₁ first rises through zero at 0.91 eV, but with an ε₂ of 28 that is too damped to count as a plasmon. The lowest zero that is sharp, or has little loss, is the plasmon at 17.48 eV.", "Up to 8 eV, the mean ε₂ of the transitions between bands has local peaks of 44 at 1.0 eV and 12 at 5.5 eV. For light polarised along c, the ε₂ of the transitions between bands is already over 1 at 0.3 eV, the lowest energy that is looked at, so no onset is given. A clear window, in which it stays under 1 just above the plasmon, is looked for only where the plasmon lies under 5 eV.", "At 633 nm, by axis, ε is 4.3 + 14i across c and −2.8 + 18i along c. Depending on the polarisation, it reflects 43% across c and 55% along c, a contrast of 12 points.", "The absorption of a small sphere of it in water has no strong, clear peak between 0.5 and 5 eV, but rises to 36 μm² per μm³ by 5 eV. The sphere's plasmon needs ε₁ near −3.5 and a small ε₂.", "From 1.47 eV to 2.97 eV, ε₁ is negative for one polarisation and positive for another, and that is the widest of several such stretches. But to count as hyperbolic it has to be larger in size than ε₂ in both, and no such range is 0.05 eV wide. Within that stretch it comes nearest at 2.52 eV, where ε is 6.7 + 14i across c and −2.6 + 12i along c."]}, "run_times": {"this_property": ["r²SCAN single point with independent-particle optics (5 atoms, 1,152 k-points, 49 empty bands, spin-polarised): 15 min on 4 vCPUs (AMD EPYC)."]}}